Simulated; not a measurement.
{"formula": "Cs2RbNpBr6", "space_group": "P2_1/c", "property": "Mössbauer parameters", "of": {"nucleus": "237Np"}, "method": {"name": "r²SCAN", "program": "dft", "known_error": "In our tests its isomer shifts missed 6 measured ones by 6 mm/s on average, of a range of 92."}, "notes": ["The parameters are for atoms at rest. They are calculated with harder PAW data than usual. Velocities are for the γ ray of 59.54 keV. They are calculated without the U, on the structure and in the magnetic order that r²SCAN+U gave. The coupling is eQVzz, for the ground level's tabulated quadrupole moment Q of +3886 mb (Stone, IAEA, INDC(NDS)-0833, 2021).", "The isomer shift is against NpAl₂, from the density at the nucleus by a straight line that is fitted to the measured shifts of 6 sites. So few sites, of which only one is in a metal, make the known error itself unsure. The one of Np(VI) was missed by 16 mm/s when it was left out of the fit. We haven't compared this nucleus's calculated couplings with measured ones.", "Spin–orbit coupling is left out, which can move the gradients at and beside Np. In our tests it moved some heavy elements' by next to nothing, and Bi's in Bi₂Se₃ by over half.", "The gradients are those of the magnetic state, whose order, uneven filling of the orbitals or slight distortion can give a site a gradient or an asymmetry that the structure's symmetry forbids.", "The remaining notes are on the crystal's structure and ground state.", "The ground state's moments on neptunium are the spins alone, without the orbital moments that spin–orbit coupling brings. The real moments on neptunium, and their order, may be quite different, or they may vanish.", "With spin–orbit coupling a gap in r²SCAN+U is usually too narrow, so it needn't be nearer the real one than the gap without.", "r²SCAN+U can choose the wrong magnetic order, or give one to a crystal that really has none."], "caution": "The crystal's structure or ground state is in some doubt; see the notes after the results.", "values": {"sites": {"Np": {"isomer_shift_mm_per_s": 29, "quadrupole_coupling_mm_per_s": null}}}, "structure": {"cell": {"a": 8.236, "b": 8.867, "c": 14.587, "beta": 124.78}, "sites": [["Cs", "4e", 0.2777, 0.0734, 0.7512], ["Rb", "2a", 0, 0, 0], ["Np", "2d", 0.5, 0, 0.5], ["Br", "4e", 0.1692, 0.0341, 0.2686], ["Br", "4e", 0.2617, 0.6795, 0.0485], ["Br", "4e", 0.3802, 0.2211, 0.052]], "relaxed_in": "r²SCAN+U (U = 1 eV on Np)", "starting_structure": "a calculated one from the Alexandria database"}, "ground_state": {"method": "r²SCAN+U", "program": "dft", "energy_above_hull_meV_per_atom": 10, "magnetic_order": "ferromagnetic", "kind_of_order_is_decided_in_this_method": false}, "notes_on_the_results": {"notes": ["At Np the calculation gives a quadrupole coupling eQVzz of −14.26 mm/s, from Vzz = −7.29 at 50° to its shortest bond (to Br) and η = 0.36, with Vzz in 10²¹ V/m².", "No quadrupole coupling is given as a value, since the f shell may be partly filled, and this calculation can't be relied on for which of its orbitals are filled.", "No hyperfine field is given, since at Np it usually comes mostly from the 5f electrons' orbital moment, which needs spin–orbit coupling.", "The remaining notes are on the crystal's structure and ground state.", "The magnetic order is undecided, since the lowest states are too close to rank with confidence. The spins lie 8.2 Å or more apart and hardly couple, so they would be paramagnetic at all but the lowest temperatures.", "The electrons with a U may settle in several states, and this is the lowest that a search found in this cell."]}, "run_times": {"this_property": ["r²SCAN single point (20 atoms, 12 k-points, spin-polarised): 2.8 min on 4 vCPUs (Intel Xeon).", "r²SCAN single point (20 atoms, 54 k-points, spin-polarised): 37 s on 16 vCPUs (AMD EPYC).", "r²SCAN single point with electric field gradients (20 atoms, 54 k-points, spin-polarised, 800 eV cutoff): 6.5 min on 16 vCPUs (Intel Xeon).", "Together these used 2.1 vCPU-hours."]}}